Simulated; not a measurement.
{"formula": "Li3BN2", "space_group": "P2_1/c", "property": "refractive index and optical absorption", "method": {"name": "r²SCAN by independent particles, moved to HSE06's gap, without excitons, local fields, phonons or spin–orbit coupling", "program": "dft", "known_error": "In our tests on 54 crystals with direct gaps over 1.2 eV, it missed the refractive index measured below the gap by 3% on average, while Abbe numbers were about a quarter too high, and absorption near the edge was often only half the measured."}, "notes": ["Local fields, which are strong in a molecule or a molecular ion, would lower the index most along its bonds, and can halve the birefringence.", "Coordinates of k are in the reciprocal axes of the conventional cell.", "The remaining notes are on the crystal's structure and ground state.", "The gap in r²SCAN is typically 20 to 30% too narrow, by our tests."], "structure": {"cell": {"a": 5.105, "b": 7.039, "c": 6.722, "beta": 112.85}, "sites": [["Li", "4e", 0.2428, 0.2078, 0.3136], ["Li", "4e", 0.2487, 0.5126, 0.1247], ["Li", "4e", 0.2503, 0.5167, 0.5012], ["B", "4e", 0.2851, 0.6803, 0.8239], ["N", "4e", 0.0652, 0.5618, 0.7813], ["N", "4e", 0.4938, 0.2032, 0.1338]], "relaxed_in": "r²SCAN", "starting_structure": "a calculated one from the Materials Project"}, "values": {"refractive_index_at_long_wavelengths": 1.89, "electronic_permittivity": 3.59, "refractive_index_at_589_nm": 1.94, "refractive_index_at_589_nm_by_polarisation": {"at 9° from c": 1.81, "along b": 1.97, "nearly perpendicular to the bc plane": 2.02}, "birefringence_at_long_wavelengths": 0.198, "birefringence_at_589_nm": 0.216, "abbe_number": 30, "onset_of_direct_absorption_at_1_per_μm_eV": 5.1, "onset_above_band_gap_eV": 0.39, "onset_of_direct_absorption_at_10_per_μm_eV": 5.46, "direct_absorption_at_589_nm_per_μm": 0, "efficiency_of_an_ideal_solar_cell_0.5_μm_thick_by_direct_absorption_percent": 0.0}, "ground_state": {"method": "r²SCAN", "program": "dft", "energy_above_hull_meV_per_atom": 0, "magnetic_order": "none"}, "notes_on_the_results": {"notes": ["Every transition is moved up by 0.66 eV, which makes the least direct gap 4.81 eV, as in HSE06. The band gap in HSE06 is 4.70 eV, and without phonons nothing is absorbed between the two.", "The transition across r²SCAN's least direct gap, at a point near k = (0.36, 0, −0.02), is weak: its Kane energy 2|p|²/m is 0.30 eV, as a mean over polarisations. The first transition at that point whose mean Kane energy is 1 eV or more lies 0.60 eV higher.", "Some polarisation reaches 1 per μm at 4.84 eV, and at 5.24 eV all of them do, a spread of 0.40 eV. The first polarisation lies at 8° from a and the last along b, 90° apart.", "Up to 12 eV, the mean ε₂, smoothed, has peaks of 5.8 at 7.3 eV and 5.2 at 8.7 eV.", "The onsets share the error of HSE06's gap. In our tests on crystals other than halides to which it gave 4 to 6 eV, HSE06 missed 14 measured band gaps by 0.4 eV on average, nearly always too narrow, and 28 edges of absorption by as much, either way."]}, "run_times": {"this_property": ["HSE06 single point with band energies (24 atoms, 24 k-points, bands at 4 k-points): 17 s on 16 vCPUs (AMD EPYC).", "r²SCAN single point with independent-particle optics, 2 runs (24 atoms, 80 k-points): 15 s (1 k-point for the optics, 36 empty bands) and 7.2 min (57 empty bands) on 4 vCPUs (AMD EPYC).", "Together these used 34 vCPU-minutes."]}}